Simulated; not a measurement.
{"formula": "Mn3N2", "space_group": "R-3c", "property": "altermagnetism and spin splitting", "method": {"name": "r²SCAN", "program": "dft", "known_error": "Its classing of a given order agreed with a second analysis for all 137 antiferromagnets in our tests, so it is as sure as the calculated order and structure."}, "notes": ["The remaining notes are on the crystal's structure and ground state.", "r²SCAN can give a metal moments that are too large, or that the real one lacks, and can choose the wrong order.", "r²SCAN's large moments on Mn made several metals' volumes over 5% too large in our tests."], "caution": "The crystal's structure or ground state is in some doubt; see the notes after the results.", "structure": {"cell": {"a": 5.073, "c": 14.455}, "sites": [["Mn", "18e", 0.324, 0, 0.25], ["N", "12c", 0, 0, 0.1556]], "relaxed_in": "r²SCAN", "starting_structure": "a calculated one from the Alexandria database"}, "values": {"is_altermagnet": false, "largest_spin_moment_within_a_sphere_μB": 3.35}, "measured": ["Measured on Mn3N2 (I4/mmm): ordered moment 3.4 μB (for Mn, 11 K, neutron powder diffraction)."], "ground_state": {"method": "r²SCAN", "program": "dft", "energy_above_hull_meV_per_atom": 115, "magnetic_order": "antiferromagnetic"}, "notes_on_the_results": {"notes": ["In the calculated order, spins are opposed in 2/3 of the Mn–Mn pairs at 2.85 Å and in 2/3 at 2.92 Å. The real crystal's pattern can be another.", "It isn't an altermagnet, since a translation takes one spin's atoms to the other's, which makes the two spins' bands the same at every k-point. None of the orders that were searched is one.", "The remaining notes are on the crystal's structure and ground state.", "The crystal lies 115 meV per atom above another structure of this formula, one from the Materials Project in space group I4/mmm.", "In its magnetic order, a distortion strains the crystal by up to 1.8% and shifts atoms by up to 0.05 Å, which is averaged out in the structure that is given."]}}